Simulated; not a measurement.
{"formula": "Sc8FeBi2", "space_group": "Immm", "property": "Bader charges", "method": {"name": "r²SCAN, with Bader's analysis of the density", "program": "our DFT code", "known_error": "In our tests on over 100 crystals, our DFT code's and VASP's mean charges of an element differed by 0.01 e in the median, and by about 0.3 e at most, in perchlorates, where our DFT code's match a calculation with all the electrons."}, "notes": ["Sites are numbered by element in the order of the structure's list, and are given only where an element's atoms differ by 0.05 e or more.", "A Bader charge is not an oxidation state: in a salt it's usually smaller, and in an alloy it also counts how the atoms share the space.", "Our own script averages the atoms' charges, and gives any maximum of the density on a bond between two like atoms of a non-metal or metalloid to those atoms.", "The values leave out spin–orbit coupling.", "The remaining notes are on the crystal's structure and ground state.", "r²SCAN puts the magnetic metals Cr, Fe and Co too low in energy beside many of their compounds, so one that has been made can seem unstable, most of all where that element is among its competing phases."], "caution": "Some of these results are doubtful; see the notes after them.", "structure": {"cell": {"a": 5.131, "b": 6.548, "c": 14.68}, "sites": [["Sc", "4g", 0, 0.2401, 0], ["Sc", "4i", 0, 0, 0.1857], ["Sc", "8l", 0, 0.237, 0.3831], ["Fe", "2b", 0, 0.5, 0.5], ["Bi", "4j", 0.5, 0, 0.3126]], "relaxed_in": "r²SCAN", "starting_structure": "a calculated one from the Alexandria database"}, "values": {"mean_charges_e": null}, "ground_state": {"method": "r²SCAN", "program": "our DFT code", "energy_above_hull_meV_per_atom": 144, "magnetic_order": "antiferromagnetic", "kind_of_order_is_decided_in_this_method": false}, "notes_on_the_results": {"notes": ["A run for this analysis departs from the ground state's: a moment differs by 0.86 μB. So one of the two isn't converged, or they are in different states. For that reason its figures, which follow, don't count as the crystal's values.", "Bader charges, in e, as each element's mean: Sc +1.00, Fe −3.53 and Bi −2.25.", "Where an element's atoms differ, their charges by site are: Sc1 +1.00, Sc2 +0.97 and Sc3 +1.02.", "The atoms' regions have mean volumes, in Å³, of: Sc 15.7, Fe 36.0 and Bi 42.4.", "The remaining notes are on the crystal's structure and ground state.", "The magnetic order is undecided, since the lowest states are too close to rank with confidence. DFT often gives a metal weak moments that the real one lacks, so this one's may not be real."]}, "run_times": {"this_property": ["Our DFT code, r²SCAN single point with Bader charges (22 atoms, 240 k-points, spin-polarised): 19 min on 32 vCPUs (AMD EPYC)."]}}